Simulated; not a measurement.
{"property": "how strain changes a hop's barrier", "host": "fcc Cu", "formula": "Cu", "defect": "an interstitial B", "symbol": "B_i", "method": "Plane-wave PAW DFT, in a supercell of 108 sites with 4×4×4 k-points, Methfessel–Paxton smearing of 0.2 eV and the defect's own symmetry, at 0 K and without vibrations, dispersion or spin–orbit coupling. The starts are the lowest form and the highest saddle of the lowest path for long-range travel that a search with elastic bands had found in r²SCAN, without strain and with an older build. PBEsol relaxed the atoms to 0.005 eV/Å without strain, and to 0.01 at each strain of the series. The saddle, to twice those forces, came from a minimum-mode search on 2×2×2 k-points that tested its curvature and order once but not its ends, and was mostly followed by relaxations across that mode and our own Newton steps along it. r²SCAN and RPBE each moved the atoms again, without strain. Each method has its own lattice and elastic constants, and its cutoff's middle is 390 eV in PBEsol, 450 eV in r²SCAN and 390 eV in RPBE. Each relaxed cell was searched for lower electronic states of that symmetry. A strained one starts from the unstrained structure and magnetic order, so another form may come lower under strain. Dipoles come from the stress less the perfect supercell's, averaged over the defect's own symmetry.", "known_error": "This kind missed its check against measurements. The main methods missed five measured migration volumes, all small and four of them in metals, by 93% of their mean size on average, and one in its sign. PBEsol came within 15% on average of ten activation volumes of diffusion in Cu, Ag, Au and Al, but those are mostly the vacancy's formation. Five interstitials' anisotropies at rest in bcc metals came within 4% on average, though four were measured only as one range. No compound or saddle's anisotropy was checked. The k-mesh suits the barrier and the migration volume, in which its error mostly cancels, but is coarse for each state's own relaxation volume and dipole. ", "definitions": "Strain and stress are positive in tension. The conventional cell's a lies along x and its b in the plane of x and y, and tensors are listed as xx, yy, zz, yz, xz and xy. The elastic dipole is minus the formation energy's slope in the strain, with the atoms' chemical potentials fixed. The relaxation volume is that energy's slope in the pressure, where 1 Å³ is 6.24 meV/GPa. It's the crystal's change of volume at a fixed number of sites. An atom's listed neighbours are only its nearest, and may leave out bonds that are over about a tenth longer. The barrier is the saddle's energy over the lowest form's, which needn't lie beside it, and leaves out the defect's formation. The migration dipole is the saddle's less the mean over the lowest form's orientations, and a positive migration volume means that pressure raises the barrier. Under biaxial strain the crystal is a film on the named plane with a free face, and under uniaxial stress a bar along the named direction with free sides, both by linear elasticity. Slopes are for the printed orientation under each equivalent plane or direction. The series takes at each sign the one that lowers the energy most, as if the defect could turn, and does so for the form and the saddle separately, so it gives the easiest copy of this hop, which needn't be enough for long-range travel. The barrier's slopes hold only while a strain splits the lowest form's orientations by less than kT.", "notes": [], "host_crystal": {"space_group": "Fm-3m", "a_b_c_Å": {"PBEsol": [3.563, 3.563, 3.563], "r²SCAN": [3.576, 3.576, 3.576], "RPBE": [3.673, 3.673, 3.673]}, "volume_per_atom_Å3": {"PBEsol": 11.31, "r²SCAN": 11.43, "RPBE": 12.39}, "bulk_modulus_GPa": {"PBEsol": 168, "r²SCAN": 163, "RPBE": 124}, "elastic_constants_in_PBEsol_GPa": {"C11": 210, "C12": 148, "C44": 93}}, "lowest_form": {"structure_in_PBEsol": {"point_group_within_0.04_Å": "m-3m", "in_words": "One B lies between the sites, with 6 Cu at 1.93 Å.", "nearest_atoms_Å": ["B 0.00 0.00 0.00", "Cu -1.93 0.00 0.00", "Cu 0.00 1.93 0.00", "Cu 0.00 0.00 1.93", "Cu 0.00 0.00 -1.93", "Cu 0.00 -1.93 0.00", "Cu 1.93 0.00 0.00"]}, "Bader_charges_and_volumes_in_PBEsol": "B -0.14 e and 6.8 Å³", "elastic_dipole_eV": {"PBEsol": [10.2, 10.2, 10.2, 0.0, 0.0, 0.0], "r²SCAN": [10.1, 10.1, 10.1, 0.0, 0.0, 0.0], "RPBE": [8.0, 8.0, 8.0, 0.0, 0.0, 0.0]}, "relaxation_volume_Å3": {"PBEsol": 9.7, "r²SCAN": 9.9, "RPBE": 10.3}}, "saddle": {"structure_in_PBEsol": {"point_group_within_0.04_Å": "mmm", "in_words": "One B lies between the sites, with 2 Cu at 1.81 Å and 4 Cu at 2.11 Å. The host's other largest moves are Cu by 0.56 Å and Cu by 0.56 Å.", "nearest_atoms_Å": ["B 0.00 0.00 0.00", "Cu 0.00 1.28 1.28", "Cu 0.00 -1.28 -1.28", "Cu -1.72 0.87 -0.87", "Cu -1.72 -0.87 0.87", "Cu 1.72 0.87 -0.87", "Cu 1.72 -0.87 0.87"]}, "Bader_charges_and_volumes_in_PBEsol": "B -0.06 e and 7.2 Å³", "elastic_dipole_eV": {"PBEsol": [9.0, 13.3, 13.3, 9.4, 0.0, 0.0], "r²SCAN": [8.8, 13.1, 13.1, 9.2, 0.0, 0.0], "RPBE": [6.6, 10.9, 10.9, 8.2, 0.0, 0.0]}, "relaxation_volume_Å3": {"PBEsol": 11.3, "r²SCAN": 11.5, "RPBE": 12.2}}, "hop": {"largest_moves_between_its_ends": "B by (0.0, 1.8, -1.8) Å", "barrier_eV": {"PBEsol": 0.95, "r²SCAN": 0.94, "RPBE": 0.88}, "migration_dipole_eV": {"PBEsol": [-1.2, 3.1, 3.1, 9.4, 0.0, 0.0], "r²SCAN": [-1.2, 3.0, 3.0, 9.2, 0.0, 0.0], "RPBE": [-1.4, 2.9, 2.9, 8.2, 0.0, 0.0]}, "migration_volume_Å3": {"PBEsol": 1.6, "r²SCAN": 1.6, "RPBE": 1.9}, "slopes_of_the_barrier": {"meV_per_%_of_biaxial_strain": {"(1 1 1), (1 -1 -1)": {"PBEsol": 87, "r²SCAN": 84, "RPBE": 73}, "(1 1 -1), (1 -1 1)": {"PBEsol": -128, "r²SCAN": -125, "RPBE": -111}}, "meV_per_%_of_strain_under_uniaxial_stress": {"[1 0 0]": {"PBEsol": 38, "r²SCAN": 37, "RPBE": 37}, "[0 1 0], [0 0 1]": {"PBEsol": -23, "r²SCAN": -23, "RPBE": -23}}}, "classical_rates_with_an_assumed_prefactor_of_1e13_per_s": {"at_400_°C": {"log10_of_hops_per_s": {"PBEsol": 5.9, "r²SCAN": 6.0, "RPBE": 6.4}, "factor_at_1_GPa_of_pressure": {"PBEsol": 0.84, "r²SCAN": 0.85, "RPBE": 0.82}, "range_of_the_methods_in_decades": 0.6}}}, "agreement_of_the_methods": "Each of the defect's volumes and slopes has 3 methods. Of the 7 that aren't close to zero, they agree on every sign, and their range is a median 8% of the largest size.", "series_in_PBEsol": {"hydrostatic_pressure": {"volume_change_%": [-1.5, 0.0, 1.5], "pressure_GPa": [2.62, 0.0, -2.42], "lowest_form": {"mean_distance_from_B_to_its_6_nearest_Cu_Å": [1.926, 1.934, 1.942]}, "saddle": {"mean_distance_from_B_to_its_2_nearest_Cu_Å": [1.805, 1.813, 1.822]}, "barrier_eV": [0.98, 0.955, 0.931]}, "biaxial_strain_on_(1 1 1)_unless_another_is_named": {"strain_%": [-2.0, -1.0, 0.0, 1.0, 2.0], "stress_GPa": [-7.39, -3.45, 0.0, 3.0, 5.59], "volume_change_per_unit_strain": 1.28, "lowest_form": {"mean_distance_from_B_to_its_6_nearest_Cu_Å": [1.922, 1.928, 1.934, 1.941, 1.949]}, "saddle": {"plane": ["(1 1 1)", "(1 1 1)", null, "(1 1 -1)", "(1 1 -1)"], "mean_distance_from_B_to_its_2_nearest_Cu_Å": [1.815, 1.813, 1.813, 1.827, 1.84]}, "barrier_eV": [0.755, 0.863, 0.955, 0.838, 0.74]}, "uniaxial_stress_along_[1 0 0]_unless_another_is_named": {"strain_%": [-1.0, 0.0, 1.0], "stress_GPa": [-0.84, 0.0, 0.92], "volume_change_per_unit_strain": 0.17, "lowest_form": {"mean_distance_from_B_to_its_6_nearest_Cu_Å": [1.933, 1.934, 1.935]}, "saddle": {"direction": ["[1 0 0]", null, "[0 1 0]"], "mean_distance_from_B_to_its_2_nearest_Cu_Å": [1.814, 1.813, 1.815]}, "barrier_eV": [0.916, 0.955, 0.93]}}, "run_times": ["PBEsol relaxation and search for lower states of the perfect supercell, in the DFT code (108 atoms): 77 s on 16 vCPUs (AMD EPYC).", "PBEsol relaxation and search for lower states, in the DFT code (109 atoms): 132 s on 16 vCPUs (AMD EPYC).", "PBEsol relaxations and searches for lower states under strain of the perfect supercell, in the DFT code, 5 runs (108 atoms): 120 to 405 s each on 16 vCPUs (AMD EPYC).", "PBEsol relaxations and searches for lower states under strain, in the DFT code, 3 runs (109 atoms): 352 to 671 s each on 16 vCPUs (AMD EPYC).", "PBEsol saddle search, in the DFT code (109 atoms): 370 s on 16 vCPUs (AMD EPYC).", "PBEsol saddle search and search for lower states, in the DFT code (109 atoms): 185 s on 16 vCPUs (AMD EPYC).", "PBEsol saddle searches and searches for lower states under strain, in the DFT code, 3 runs (109 atoms): 404 to 1,051 s each on 16 vCPUs (AMD EPYC).", "r²SCAN relaxation and search for lower states of the perfect supercell, in the DFT code (108 atoms): 148 s on 16 vCPUs (AMD EPYC).", "r²SCAN relaxation and search for lower states, in the DFT code (109 atoms): 160 s on 16 vCPUs (AMD EPYC).", "r²SCAN saddle search and search for lower states, in the DFT code (109 atoms): 526 s on 16 vCPUs (AMD EPYC).", "RPBE relaxation and search for lower states of the perfect supercell, in the DFT code (108 atoms): 75 s on 16 vCPUs (AMD EPYC).", "RPBE relaxation and search for lower states, in the DFT code (109 atoms): 101 s on 16 vCPUs (AMD EPYC).", "RPBE saddle search and search for lower states, in the DFT code (109 atoms): 213 s on 16 vCPUs (AMD EPYC)."]}